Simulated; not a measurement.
{"formula": "K3Ga3As4", "space_group": "Pnna", "property": "Bader charges", "method": {"name": "r²SCAN+rVV10, with Bader's analysis of the density", "program": "our DFT code", "known_error": "In our tests on over 100 crystals, our DFT code's and VASP's mean charges of an element differed by 0.01 e in the median, and by about 0.3 e at most, in perchlorates, where our DFT code's match a calculation with all the electrons."}, "notes": ["Sites are numbered by element in the order of the structure's list, and are given only where an element's atoms differ by 0.05 e or more.", "A Bader charge is not an oxidation state: in a salt it's usually smaller, and in an alloy it also counts how the atoms share the space.", "Our own script averages the atoms' charges, and gives any maximum of the density on a bond between two like atoms of a non-metal or metalloid to those atoms.", "The remaining notes are on the crystal's structure and ground state.", "The gap in r²SCAN+rVV10 is typically 20 to 30% too narrow, by our tests."], "structure": {"cell": {"a": 6.614, "b": 14.84, "c": 10.632}, "sites": [["K", "4c", 0.25, 0, 0.079], ["K", "8e", 0.0636, 0.0936, 0.62], ["Ga", "4d", 0.3113, 0.25, 0.25], ["Ga", "8e", 0.0952, 0.7165, 0.611], ["As", "8e", 0.0439, 0.136, 0.3065], ["As", "8e", 0.0439, 0.1756, 0.905]], "relaxed_in": "r²SCAN+rVV10", "starting_structure": "a measured one from the Crystallography Open Database"}, "values": {"mean_charges_e": {"K": 0.77, "Ga": 0.65, "As": -1.06}, "charges_of_unlike_sites_e": {"As1": -1.13, "As2": -1.0}, "mean_basin_volumes_Å3": {"K": 22.4, "Ga": 16.6, "As": 36.0}}, "ground_state": {"method": "r²SCAN+rVV10", "program": "our DFT code", "energy_above_hull_meV_per_atom": 0, "magnetic_order": "none"}, "run_times": {"this_property": ["Our DFT code, r²SCAN+rVV10 single point with Bader charges (40 atoms, 40 k-points): 72 s on 16 vCPUs (Intel Xeon)."]}}